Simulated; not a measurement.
{"formula": "KInF4", "space_group": "Pnma", "property": "phonon spectrum", "method": {"name": "harmonic phonons by finite displacements in r²SCAN", "program": "The DFT code for the forces and phonopy 4.13 for the interpolation, with our own scripts for the force constants and sums", "known_error": "In our tests of r²SCAN on insulators without moments, the highest optical frequency at Γ, without any longitudinal shift, was typically 1.3% from the measured one (91 crystals) and the entropy at 298 K 1.2% (62), with nine in ten within about 6 and 4%, but one soft polar mode was 30% too low."}, "notes": ["The force constants are from frozen waves at 8 distinct wavevectors, on a superlattice that is at least 15 Å across.", "The LO–TO splitting is from Born charges and ε∞ found by perturbation theory with r²SCAN.", "The sums over the modes are given whether or not the crystal survives to each temperature, and leave out anharmonicity and thermal expansion.", "An instability between the calculated wavevectors could be missed, as could a weak one to a uniform strain.", "The Debye temperature is that of a Debye spectrum with the same mean frequency, and can lie far from the usual one, which rests on the sound waves.", "The dispersion's lines are in the reciprocal axes of the conventional cell, and run from Γ up to the wave that doubles the primitive cell. A point with * is interpolated, which is least sure for the lowest branches, and can make a real mode imaginary. At ζ = 0 the longitudinal modes have their shift for that direction. Only the lowest and the highest modes are listed, and … stands for the rest.", "Wavevectors q are in the reciprocal axes of the conventional cell.", "The remaining notes are on the crystal's structure and ground state.", "The gap of a halide in r²SCAN is typically 25 to 35% too narrow, by our tests."], "structure": {"cell": {"a": 12.473, "b": 7.926, "c": 8.183}, "sites": [["K", "4c", 0.0097, 0.25, 0.1225], ["K", "4c", 0.0304, 0.25, 0.6256], ["In", "8d", 0.2459, 0.5013, 0.373], ["F", "4c", 0.2902, 0.25, 0.3186], ["F", "4c", 0.303, 0.25, 0.9256], ["F", "8d", 0.0879, 0.055, 0.3593], ["F", "8d", 0.0964, 0.0578, 0.89], ["F", "8d", 0.242, 0.0627, 0.6231]], "relaxed_in": "r²SCAN", "starting_structure": "a calculated one from the Materials Cloud three-dimensional crystals database, as copied in the data set Massive Atomic Diversity"}, "values": {"has_imaginary_modes": false, "highest_frequency_cm-1": 560, "optical_frequencies_at_gamma_cm-1": [31, 38, 47, 48, 53, 54, 56, 59, 63, 64, 65, 66, 68, 75, 80, 85, 86, 90, 91, 95, 98, 98, 98, 98, 99, 100, 104, 106, 107, 108, 112, 114, 114, 114, 114, 118, 121, 123, 123, 130, 130, 132, 132, 133, 133, 133, 134, 135, 136, 136, 142, 145, 149, 149, 153, 154, 154, 155, 155, 156, 161, 162, 163, 164, 167, 169, 170, 170, 173, 174, 177, 178, 179, 179, 179, 182, 183, 183, 188, 190, 192, 196, 200, 202, 206, 211, 212, 212, 213, 220, 220, 229, 235, 236, 242, 244, 246, 257, 257, 257, 257, 266, 276, 298, 299, 303, 306, 322, 327, 395, 402, 402, 410, 410, 415, 415, 416, 474, 474, 475, 478, 482, 485, 485, 489, 489, 489, 500, 506, 507, 507, 512, 512, 515, 529, 529, 540, 541, 555, 560, 560], "frequencies_at_zone_boundary_cm-1": {"q = (1/2, 0, 0)": [21, 21, 26, 26, 43, 43, 54, 54, 57, 57, 60, 60, 64, 64, 66, 66, 69, 69, 82, 82, 88, 88, 94, 94, 97, 97, 102, 102, 109, 109, 110, 110, 112, 112, 114, 114, 115, 115, 118, 118, 123, 123, 128, 128, 131, 131, 134, 134, 134, 134, 139, 139, 143, 143, 148, 148, 153, 153, 155, 155, 155, 155, 163, 163, 163, 163, 165, 165, 169, 169, 170, 170, 176, 176, 178, 178, 178, 178, 184, 184, 189, 189, 189, 189, 199, 199, 201, 201, 212, 212, 217, 217, 220, 220, 232, 232, 242, 242, 244, 244, 257, 257, 258, 258, 271, 271, 297, 297, 306, 306, 330, 330, 402, 402, 405, 405, 410, 410, 415, 415, 474, 474, 477, 477, 485, 485, 486, 486, 489, 489, 506, 506, 508, 508, 512, 512, 529, 529, 540, 540, 557, 557, 560, 560], "q = (0, 0, 1/2)": [36, 36, 37, 37, 39, 39, 52, 52, 63, 63, 66, 66, 78, 78, 83, 83, 84, 84, 87, 87, 96, 96, 96, 96, 101, 101, 103, 103, 103, 103, 109, 109, 112, 112, 114, 114, 116, 116, 117, 117, 121, 121, 121, 121, 124, 124, 131, 131, 132, 132, 135, 135, 140, 140, 141, 141, 142, 142, 148, 148, 152, 152, 155, 155, 164, 164, 170, 170, 174, 174, 180, 180, 182, 182, 183, 183, 189, 189, 190, 190, 199, 199, 202, 202, 203, 203, 208, 208, 216, 216, 217, 217, 218, 218, 221, 221, 232, 232, 244, 244, 259, 259, 261, 261, 273, 273, 276, 276, 312, 312, 318, 318, 397, 397, 411, 411, 428, 428, 440, 440, 440, 440, 452, 452, 475, 475, 476, 476, 502, 502, 506, 506, 512, 512, 533, 533, 540, 540, 547, 547, 554, 554, 554, 554], "q = (0, 1/2, 0)": [38, 38, 44, 44, 46, 46, 54, 54, 58, 58, 59, 59, 73, 73, 74, 74, 86, 86, 90, 90, 90, 90, 94, 94, 95, 95, 96, 96, 102, 102, 105, 105, 112, 112, 112, 112, 114, 114, 115, 115, 117, 117, 117, 117, 121, 121, 122, 122, 125, 125, 126, 126, 145, 145, 151, 151, 153, 153, 156, 156, 161, 161, 165, 165, 167, 167, 173, 173, 173, 173, 180, 180, 182, 182, 182, 182, 186, 186, 186, 186, 193, 193, 198, 198, 208, 208, 209, 209, 213, 213, 214, 214, 227, 227, 229, 229, 240, 240, 243, 243, 266, 266, 267, 267, 279, 279, 288, 288, 295, 295, 299, 299, 410, 410, 410, 410, 422, 422, 437, 437, 438, 438, 448, 448, 487, 487, 487, 487, 506, 506, 508, 508, 509, 509, 526, 526, 534, 534, 534, 534, 557, 557, 557, 557], "q = (1/2, 0, 1/2)": [38, 38, 41, 41, 44, 44, 45, 45, 62, 62, 64, 64, 83, 83, 83, 83, 86, 86, 90, 90, 93, 93, 93, 93, 100, 100, 101, 101, 103, 103, 104, 104, 113, 113, 115, 115, 117, 117, 117, 117, 118, 118, 120, 120, 126, 126, 130, 130, 135, 135, 136, 136, 138, 138, 141, 141, 143, 143, 148, 148, 153, 153, 154, 154, 166, 166, 168, 168, 179, 179, 181, 181, 183, 183, 184, 184, 184, 184, 189, 189, 199, 199, 202, 202, 204, 204, 205, 205, 217, 217, 218, 218, 218, 218, 220, 220, 234, 234, 243, 243, 257, 257, 263, 263, 273, 273, 274, 274, 311, 311, 319, 319, 403, 403, 404, 404, 434, 434, 438, 438, 440, 440, 440, 440, 475, 475, 476, 476, 506, 506, 508, 508, 517, 517, 526, 526, 543, 543, 547, 547, 554, 554, 554, 554], "q = (1/2, 1/2, 0)": [42, 42, 42, 42, 48, 48, 48, 48, 58, 58, 58, 58, 75, 75, 75, 75, 90, 90, 90, 90, 92, 92, 92, 92, 95, 95, 95, 95, 101, 101, 101, 101, 108, 108, 108, 108, 116, 116, 116, 116, 118, 118, 118, 118, 122, 122, 122, 122, 128, 128, 128, 128, 149, 149, 149, 149, 154, 154, 154, 154, 166, 166, 166, 166, 170, 170, 170, 170, 173, 173, 173, 173, 182, 182, 182, 182, 186, 186, 186, 186, 195, 195, 195, 195, 209, 209, 209, 209, 214, 214, 214, 214, 228, 228, 228, 228, 241, 241, 241, 241, 266, 266, 266, 266, 282, 282, 282, 282, 298, 298, 298, 298, 410, 410, 410, 410, 430, 430, 430, 430, 438, 438, 438, 438, 487, 487, 487, 487, 509, 509, 509, 509, 518, 518, 518, 518, 535, 535, 535, 535, 557, 557, 557, 557], "q = (0, 1/2, 1/2)": [47, 47, 52, 52, 57, 57, 57, 57, 68, 68, 73, 73, 76, 76, 80, 80, 84, 84, 86, 86, 88, 88, 92, 92, 93, 93, 98, 98, 100, 100, 106, 106, 110, 110, 110, 110, 114, 114, 116, 116, 121, 121, 125, 125, 133, 133, 134, 134, 135, 135, 136, 136, 137, 137, 140, 140, 147, 147, 147, 147, 152, 152, 153, 153, 171, 171, 173, 173, 178, 178, 182, 182, 183, 183, 188, 188, 192, 192, 198, 198, 204, 204, 206, 206, 208, 208, 210, 210, 214, 214, 216, 216, 218, 218, 226, 226, 240, 240, 242, 242, 260, 260, 265, 265, 275, 275, 276, 276, 288, 288, 290, 290, 415, 415, 416, 416, 434, 434, 436, 436, 448, 448, 448, 448, 453, 453, 453, 453, 504, 504, 504, 504, 520, 520, 521, 521, 553, 553, 554, 554, 556, 556, 557, 557], "q = (1/2, 1/2, 1/2)": [51, 51, 51, 51, 55, 55, 55, 55, 70, 70, 70, 70, 77, 77, 77, 77, 84, 84, 84, 84, 90, 90, 90, 90, 99, 99, 99, 99, 103, 103, 103, 103, 110, 110, 110, 110, 115, 115, 115, 115, 121, 121, 121, 121, 132, 132, 132, 132, 136, 136, 136, 136, 138, 138, 138, 138, 146, 146, 146, 146, 155, 155, 155, 155, 177, 177, 177, 177, 178, 178, 178, 178, 184, 184, 184, 184, 193, 193, 193, 193, 206, 206, 206, 206, 209, 209, 209, 209, 215, 215, 215, 215, 222, 222, 222, 222, 241, 241, 241, 241, 262, 262, 262, 262, 276, 276, 276, 276, 289, 289, 289, 289, 422, 422, 422, 422, 426, 426, 426, 426, 448, 448, 448, 448, 453, 453, 453, 453, 511, 511, 511, 511, 516, 516, 516, 516, 554, 554, 554, 554, 556, 556, 556, 556]}, "dispersion_cm-1": {"(ζ, 0, 0)": {"ζ = 0": [0, 0, 0, 31, 38, 47, 48, 53, 54, 56, 59, 63, 64, 65, 67, 68, 75, "…", 529, 540, 540, 555, 559, 560, 560], "ζ = 1/4*": [11, 14, 23, 28, 35, 51, 53, 53, 54, 56, 58, 61, 63, 64, 64, "…", 529, 529, 540, 540, 556, 559, 560, 560], "ζ = 1/2": [21, 21, 26, 26, 43, 43, 54, 54, 57, 57, 60, 60, 63, 63, 66, 66, 69, 69, 82, 82, 88, 88, 94, 94, 97, 97, 103, 103, 109, 109, "…", 512, 512, 529, 529, 540, 540, 557, 557, 560, 560]}, "(0, ζ, 0)": {"ζ = 0": [0, 0, 0, 31, 38, 47, 48, 53, 54, 56, 59, 64, 64, 65, 67, 68, 75, 80, "…", 534, 540, 541, 555, 560, 560], "ζ = 1/4*": [20, 23, 36, 49, 51, 52, 53, 56, 56, 57, 59, 59, 60, 65, 70, "…", 535, 545, 548, 550, 560, 560], "ζ = 1/2": [38, 38, 44, 44, 46, 46, 54, 54, 58, 58, 59, 59, 73, 73, 74, 74, 86, 86, 89, 89, 90, 90, 94, 94, 95, 95, 96, 96, 102, 102, "…", 526, 526, 534, 534, 534, 534, 557, 557, 557, 557]}, "(0, 0, ζ)": {"ζ = 0": [0, 0, 0, 31, 38, 47, 48, 53, 54, 56, 59, 63, 64, 65, 67, 68, 75, "…", 540, 541, 547, 555, 560, 560], "ζ = 1/4*": [18, 19, 36, 43, 46, 49, 52, 54, 54, 56, 61, 62, 65, 68, 74, "…", 542, 548, 549, 559, 559], "ζ = 1/2": [36, 36, 37, 37, 39, 39, 52, 52, 63, 63, 66, 66, 78, 78, 83, 83, 84, 84, 87, 87, 96, 96, 96, 96, 101, 101, 103, 103, 103, 103, "…", 533, 533, 540, 540, 547, 547, 554, 554, 554, 554]}}, "density_of_states": {"bin_width_cm-1": 40, "percent_of_modes": [1, 10, 17, 15, 14, 10, 6, 4, 0, 0, 6, 4, 5, 6, 0]}, "mean_frequency_cm-1": 228, "mean_frequency_by_element_cm-1": {"K": 121, "In": 184, "F": 265}, "debye_temperature_of_the_mean_frequency_K": 437, "widest_gap_cm-1": 62, "branch_groups": [{"branches": 112, "range_cm-1": [0, 333], "kinetic_energy_percent": {"F": 60, "K": 21, "In": 19}}, {"branches": 32, "range_cm-1": [395, 560], "kinetic_energy_percent": {"F": 91}}], "zero_point_energy_meV_per_atom": 42.3, "vibrational_free_energy_meV_per_atom": {"50 K": 42, "100 K": 38, "200 K": 22, "298 K": -5, "600 K": -126, "1000 K": -346}, "vibrational_entropy_J_per_K_mol_atoms": {"50 K": 3.3, "100 K": 10.1, "200 K": 21.6, "298 K": 29.9, "600 K": 46.2, "1000 K": 58.6}, "isochoric_heat_capacity_J_per_K_mol_atoms": {"50 K": 6.4, "100 K": 13.3, "200 K": 19.5, "298 K": 22.0, "600 K": 24.1, "1000 K": 24.6}, "isochoric_specific_heat_at_298_K_J_per_g_K": 0.573, "mean_on_site_force_constant_N_per_m": {"K": 37, "In": 362, "F": 106}, "rms_displacement_along_one_axis_at_298_K_Å": {"K": 0.14, "In": 0.099, "F": 0.149}, "rms_displacement_along_one_axis_at_0_K_Å": {"K": 0.063, "In": 0.038, "F": 0.072}, "rms_displacement_by_axis_at_298_K_Å": {"K": {"a": 0.143, "b": 0.139, "c": 0.138}, "In": {"a": 0.113, "b": 0.089, "c": 0.093}, "F": {"a": 0.16, "b": 0.135, "c": 0.149}}}, "ground_state": {"method": "r²SCAN", "program": "dft", "energy_above_hull_meV_per_atom": 1, "magnetic_order": "none"}, "notes_on_the_results": {"notes": ["The optical frequencies at Γ are without the shift of the longitudinal modes, which takes none above the highest.", "The zone's boundary is listed only where a wave doubles the cell. The softest mode there has 54% of its kinetic energy on In, 32% on F and 15% on K, and moves the atoms mostly along c."]}, "run_times": {"this_property": ["r²SCAN single point (48 atoms, 16 k-points): 56 s on 4 vCPUs (Intel Xeon).", "r²SCAN single point, 174 runs: from 9 s (48 atoms, 16 k-points) to 1.8 min (96 atoms, 2×2×2 k-mesh) on 16 vCPUs, summing to 1.7 h.", "r²SCAN DFPT permittivity and Born charges with their ground state (48 atoms, 18 k-points, further k-points of its own for the field's response): 27 s on 16 vCPUs (AMD EPYC).", "phonopy, phonon spectrum and thermal properties from given force constants (48 atoms): 8 s on 4 vCPUs (AMD EPYC).", "phonopy, phonon density of states from given force constants (48 atoms): 3 s on 4 vCPUs (AMD EPYC).", "phonopy, phonon dispersion from given force constants (48 atoms): 3 s on 4 vCPUs (AMD EPYC).", "Together these used 28 vCPU-hours."]}}